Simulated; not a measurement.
{"formula": "CdSO4·H2O", "space_group": "P2_1/c", "property": "refractive index and optical absorption", "method": {"name": "r²SCAN by independent particles, moved to HSE06's gap, without excitons, local fields, phonons or spin–orbit coupling", "program": "dft", "known_error": "In our tests on 54 crystals with direct gaps over 1.2 eV, it missed the refractive index measured below the gap by 3% on average, while Abbe numbers were about a quarter too high, and absorption near the edge was often only half the measured."}, "notes": ["The remaining notes are on the crystal's structure and ground state.", "The gap in r²SCAN is typically 20 to 30% too narrow, by our tests."], "structure": {"cell": {"a": 7.646, "b": 7.438, "c": 8.168, "beta": 122.5}, "sites": [["Cd", "4e", 0.2162, 0.2389, 0.4547], ["H", "4e", 0.2071, 0.5199, 0.6908], ["H", "4e", 0.4267, 0.0696, 0.3003], ["S", "4e", 0.2562, 0.6185, 0.2425], ["O", "4e", 0.1135, 0.7356, 0.6148], ["O", "4e", 0.1328, -0.0001, 0.7885], ["O", "4e", 0.2771, 0.098, 0.235], ["O", "4e", 0.3302, 0.5142, 0.1349], ["O", "4e", 0.4351, 0.6979, 0.4161]], "relaxed_in": "r²SCAN", "starting_structure": "a calculated one from the Materials Project"}, "values": {"refractive_index_at_long_wavelengths": 1.63, "electronic_permittivity": 2.66, "refractive_index_at_589_nm": 1.65, "refractive_index_at_589_nm_by_polarisation": {"at 7° from c": 1.62, "along b": 1.65, "nearly perpendicular to the bc plane": 1.67}, "birefringence_at_long_wavelengths": 0.048, "birefringence_at_589_nm": 0.049, "abbe_number": 72, "onset_of_direct_absorption_at_1_per_μm_eV": 6.71, "onset_above_band_gap_eV": 1.08, "onset_of_direct_absorption_at_10_per_μm_eV": 7.62, "direct_absorption_at_589_nm_per_μm": 0, "efficiency_of_an_ideal_solar_cell_0.5_μm_thick_by_direct_absorption_percent": 0.0}, "measured": ["Measured: refractive index 1.582 (powder, at 589 nm, least principal value, grain immersion in white light).", "Measured: refractive index 1.642 (powder, at 589 nm, greatest principal value, grain immersion in white light).", "Measured: refractive index 1.624 (powder, at 589 nm, middle principal value, grain immersion in white light)."], "ground_state": {"method": "r²SCAN", "program": "dft", "energy_above_hull_meV_per_atom": 0, "magnetic_order": "none"}, "notes_on_the_results": {"notes": ["Every transition is moved up by 1.23 eV, which makes the least direct gap 5.62 eV, as in HSE06. That is also its band gap.", "The transition across r²SCAN's least direct gap, at Γ, is forbidden or nearly so: its Kane energy 2|p|²/m is under 0.01 eV. The first transition at that point whose mean Kane energy is 1 eV or more lies 1.83 eV higher.", "Direct absorption that is under 1 per μm, but can still matter in a thick piece, begins at the least direct gap of 5.62 eV.", "Some polarisation reaches 1 per μm at 6.62 eV, and at 6.94 eV all of them do, a spread of 0.32 eV. The first polarisation lies nearly perpendicular to the ab plane and the last at 10° from a, 86° apart.", "Up to 13 eV, the mean ε₂, smoothed, has peaks of 1.5 at 8.3 eV and 3.5 at 11.6 eV.", "The onsets share the error of HSE06's gap. In our tests on crystals other than halides to which it gave 4 to 6 eV, HSE06 missed 14 measured band gaps by 0.4 eV on average, nearly always too narrow, and 28 edges of absorption by as much, either way."]}, "run_times": {"this_property": ["HSE06 single point with band energies (36 atoms, 20 k-points, bands at 6 k-points): 32 s on 16 vCPUs (AMD EPYC).", "r²SCAN single point with independent-particle optics, 2 runs (36 atoms, 48 k-points): 20 s (1 k-point for the optics, 57 empty bands) and 5.0 min (92 empty bands) on 16 vCPUs (AMD EPYC).", "Together these used 94 vCPU-minutes."]}}